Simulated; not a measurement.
{"formula": "K3NaNp2S6", "space_group": "C2/m", "property": "electric field gradients and quadrupole couplings", "method": {"name": "r²SCAN+rVV10", "program": "dft", "known_error": "In our tests on 74 crystals, none a known magnet or with a U, 83 quadrupole couplings lay typically 10% from the measured ones, but small ones can be far off, and in four salts with nearly degenerate d orbitals Fe's Mössbauer splittings were mostly 1.6 to 3 times too large."}, "notes": ["The gradients are for atoms at rest. Vzz is the tensor's principal value of largest size. A coupling is the size of eQVzz/h, for the isotope's tabulated quadrupole moment Q (Stone, IAEA, INDC(NDS)-0833, 2021). A site's number counts its element's sites in the structure's order.", "Spin–orbit coupling is left out, which can move the gradients at and beside Np. In our tests it moved some heavy elements' by next to nothing, and Bi's in Bi₂Se₃ by over half.", "The gradients are those of the magnetic state, whose order, uneven filling of the orbitals or slight distortion can give a site a gradient or an asymmetry that the structure's symmetry forbids. Where it makes a site's atoms differ, the largest is given. An NQR line leaves out the hyperfine field of that order, which would split it.", "The remaining notes are on the crystal's structure and ground state.", "A partly filled 5f shell has several states in r²SCAN, and a calculation can end in one that is up to 0.1 eV per atom above the lowest, with another gap and another ranking of the magnetic orders.", "The ground state's moments on neptunium are the spins alone, without the orbital moments that spin–orbit coupling brings. The real moments on neptunium, and their order, may be quite different, or they may vanish.", "r²SCAN puts the filled 5f levels of neptunium too high and the empty ones too low, so the real gap may be much wider than r²SCAN's.", "With spin–orbit coupling a gap in r²SCAN+rVV10 is usually too narrow, so it needn't be nearer the real one than the gap without.", "r²SCAN+rVV10 can choose the wrong magnetic order, or give one to a crystal that really has none."], "caution": "Some of these results are doubtful; see the notes after them.", "values": {"sites": {"K1": {"Vzz_1e21_V_per_m2": -2.46, "asymmetry": 0.11, "isotope": "39K", "quadrupole_coupling_size_MHz": 3.58, "highest_NQR_line_MHz": 1.8}, "K2": {"Vzz_1e21_V_per_m2": -1.95, "asymmetry": 0.2, "isotope": "39K", "quadrupole_coupling_size_MHz": 2.85, "highest_NQR_line_MHz": 1.43}, "Na": {"Vzz_1e21_V_per_m2": 0.39, "asymmetry": 0.28, "Vzz_axis": "at 65° to its shortest bond (to S)", "isotope": "23Na", "quadrupole_coupling_size_MHz": 0.972, "highest_NQR_line_MHz": 0.492}, "Np": {"Vzz_1e21_V_per_m2": null}, "S1": {"Vzz_1e21_V_per_m2": -0.82, "asymmetry": 0.82, "isotope": "33S", "quadrupole_coupling_size_MHz": 1.38, "highest_NQR_line_MHz": 0.765}, "S2": {"Vzz_1e21_V_per_m2": -0.72, "asymmetry": 0.62, "isotope": "33S", "quadrupole_coupling_size_MHz": 1.21, "highest_NQR_line_MHz": 0.64}}}, "structure": {"cell": {"a": 7.074, "b": 12.248, "c": 7.592, "beta": 107.99}, "sites": [["K", "2a", 0, 0, 0], ["K", "4g", 0, 0.3431, 0], ["Na", "2d", 0, 0.5, 0.5], ["Np", "4h", 0, 0.1675, 0.5], ["S", "4i", 0.2115, 0, 0.7021], ["S", "8j", 0.2481, 0.3209, 0.7065]], "relaxed_in": "r²SCAN+rVV10", "starting_structure": "a calculated one from the Alexandria database"}, "ground_state": {"method": "r²SCAN+rVV10", "program": "dft", "energy_above_hull_meV_per_atom": 0, "magnetic_order": "antiferromagnetic"}, "notes_on_the_results": {"notes": ["In 10²¹ V/m², Vzz comes out as +8.98 (asymmetry 0.17) at Np. That isn't given as a value, since the f shell may be partly filled, and this calculation can't be relied on for which of its orbitals are filled.", "Where the asymmetry is near 1, Vzz's sign and axis say little."]}, "run_times": {"this_property": ["r²SCAN+rVV10 single point with electric field gradients (24 atoms, 64 k-points, spin-polarised): 84 s on 16 vCPUs (AMD EPYC)."]}}